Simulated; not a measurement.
{"formula": "AgAuCl2", "space_group": "C2/m", "property": "relaxed structure and formation energy", "method": {"name": "r²SCAN+rVV10", "program": "our DFT code", "known_error": "On layered crystals in our tests, it missed measured formation enthalpies by 0.08 eV per atom and volumes by 1.9% on average. Its competing phases and elements may have used any of our builds. Put on one zero, their energies agreed within 0.13 meV per atom in nine of ten, but about one magnetic run in fifty ended in another state."}, "notes": ["A learned potential took the relaxation's first steps, and DFT finished it. No distortion of lower symmetry was looked for, except any that an order of spins or orbitals brings, so the crystal may be unstable against one.", "The values with spin–orbit coupling rest on a further run, with no atom moved. All the others leave it out. In our tests on six compounds, our DFT code and VASP differed by 0.01 eV per atom on average in the coupling's effect on the formation energy.", "The hull is built from a list of measured and predicted phases of these elements, in the same method. Most of those were relaxed by a learned potential and then loosely by DFT, which in a few left the potential's cell as it was.", "In our tests the cohesive energies of 22 transition metals missed by 0.4 eV per atom on average, and a compound carries its elements' errors in proportion.", "The formation energy is relative to fcc Ag, fcc Au and Cl₂ molecules.", "Our list of phases has no other structure of this formula, so none was compared.", "r²SCAN+rVV10 puts Cu's and Ag's filled d levels too high, so such a compound's gap is typically 1 to 2 eV too narrow, and can close."], "caution": "Some of these results are doubtful; see the notes after them.", "structure": {"cell": {"a": 9.888, "b": 3.783, "c": 4.939, "beta": 96.2}, "sites": [["Ag", "2a", 0, 0, 0], ["Au", "2d", 0, 0.5, 0.5], ["Cl", "4i", 0.3294, 0, 0.779]], "relaxed_in": "r²SCAN+rVV10", "before_relaxation": {"source": "a calculated one from the Alexandria database", "space_group": "C2/m", "cell": {"a": 12.081, "b": 3.86, "c": 4.806, "beta": 93.32}, "sites": [["Ag", "2a", 0, 0, 0], ["Au", "2d", 0, 0.5, 0.5], ["Cl", "4i", 0.3548, 0, 0.7925]]}}, "values": {"formation_energy_eV_per_atom": -0.452, "energy_above_hull_meV_per_atom": 59, "cohesive_energy_eV_per_atom": 2.85, "band_gap_eV": 2.37, "gap_is_direct": false, "least_direct_gap_eV": 2.68, "density_g_per_cm3": 6.79, "volume_Å3_per_atom": 22.96, "magnetic_order": "none", "formation_energy_with_spin_orbit_eV_per_atom": -0.437, "band_gap_with_spin_orbit_eV": 2.34, "least_direct_gap_with_spin_orbit_eV": 2.64, "dimensions_of_bonding": 2, "is_polar": false, "nearest_neighbours_Å": {"Au–Cl": 2.29, "Ag–Cl": 2.69}, "neighbours": {"Ag": "4 Cl at 2.69 Å and 4 Au at 3.11 Å [AgCl₄ square]", "Au": "2 Cl at 2.29 Å (180° apart) and 4 Ag at 3.11 Å", "Cl": "1 Au at 2.29 Å and 2 Ag at 2.69 Å"}, "shortest_distances_of_other_pairs_Å": {"Ag–Ag": 3.78, "Au–Au": 3.78}, "lowest_mixture_of_other_formulas": [{"formula": "AgAuCl4", "space_group": "C2/c", "share_of_atoms": 0.5, "formation_energy_eV_per_atom": -0.574, "structure_is_from": "the Materials Project"}, {"formula": "AgCl", "space_group": "Fm-3m", "share_of_atoms": 0.333, "formation_energy_eV_per_atom": -0.673, "structure_is_from": "the Materials Project"}, {"formula": "Au", "share_of_atoms": 0.167}], "energy_above_that_mixture_meV_per_atom": 59}, "notes_on_the_results": {"notes": ["The crystal's relaxation moved far from the starting structure.", "Through its 4 Cl, Ag shares edges with 2 Ag. That count leaves out Au.", "The strongest bonds, judged by their lengths, form layers, and the shortest contact between those is Cl–Cl at 3.40 Å.", "No moments survive from a start with parallel spins.", "The band gap is indirect, from the zone-boundary point k = (1, 0, 0) to a point near k = (0.17, 0, 0.07). The least direct gap lies at a point near k = (0.22, 0, 0.07). Here k is in the reciprocal axes of the conventional cell."]}, "run_times": {"relaxation_and_ground_state": ["The learned potential PET-MAD, first guess at the structure, which DFT may not use (4 atoms): 15 s on 4 vCPUs (Intel Xeon).", "Our DFT code, r²SCAN+rVV10 single point, 2 runs (4 atoms): 14 s (64 k-points) and 16 s (100 k-points, spin-polarised) on 4 vCPUs (Intel Xeon).", "Our DFT code, r²SCAN+rVV10 relaxation, 2 runs (4 atoms, 100 k-points): 11 s (5 steps) and 24 s (10 steps) on 4 vCPUs (Intel Xeon).", "Our DFT code, r²SCAN+rVV10 relaxation (4 atoms, 480 k-points, 4 steps): 21 s on 16 vCPUs (Intel Xeon).", "Our DFT code, r²SCAN+rVV10 single point with band energies, 4 runs (4 atoms, 100 k-points): from 6 s (bands at 22 k-points) to 15 s (bands at 184 k-points) on 4 vCPUs (Intel Xeon), summing to 40 s.", "Our DFT code, r²SCAN+rVV10+SOC single point with band energies (4 atoms, 64 k-points, bands at 13 k-points): 11 s on 4 vCPUs (Intel Xeon).", "Together these used 14 vCPU-minutes."]}}